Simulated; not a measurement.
{"material": "amorphous C₄₃H₂₉N₁₅Si₁₃ at 1.940 g/cm³", "family": "covalent amorphous films", "design": {"base": "C", "second": "H", "second_percent": 29, "third": "Si", "third_percent": 13, "fourth": "N", "fourth_percent": 15, "packing": 71}, "nominal_atomic_percent": {"C": 43.0, "H": 29.0, "N": 15.0, "Si": 13.0}, "method": "Learned potentials (NEPs) cooled 6 melts of about 126 atoms (starting temperature 3700 to 4000 K) at 8.1 to 35 K/ps, at the design's density. Of several coolings of each, the amorphous one of lowest energy was annealed by the learned potential PET-MAD. The amorphous ones were 6 from NEP89. r²SCAN+rVV10 then relaxed each glass's atoms at 0 K. Springs hindered gas molecules from forming while it was hot, and where there is Si they also hinder any O from bonding to C or H. The density is an input. So fast a quench leaves far more dangling bonds than a real film has, and the composition may really crystallise or unmix. VASP then calculated the cells in r²SCAN+rVV10 at one k-point, without spin. A learned potential proposes how the ions follow a strain or a field, and directions in which it slides are pinned. That can leave one cell's modulus a fifth too high. The moduli are Voigt's averages, an upper bound. Neighbours are counted within 0.4 Å of the sum of their covalent radii but not across four-membered rings, and their means are over the atoms other than hydrogen. The mean bond length averages each kind of bond's median, and leaves out bonds to hydrogen. The formation energy is from the elements' crystals and molecules, with no correction. The electrons' responses are plain r²SCAN's. The spectrum is of independent electrons on a finer mesh, with the empty bands raised by HSE06's shift. The index is at 633 nm, from ε∞ in a finite field, with that spectrum's dispersion.", "check_against_measurements": {"summary": "Against measurements on deposited films, at their measured densities, this method's mean error, and its root-mean-square error in a change, were: Young's modulus 15% high and 31% (9 cases, and 4 with no value); index 31% high and 76% (10 cases, and 7 with no value); dielectric constant κ 4% low and 23% (13 cases, and 1 with no value). Over amorphous materials of all sorts, they were 1% high and 2% for 50 bond lengths, and 1% high and 13% for 53 coordination numbers. The index did no better than predicting no change. No formation energy or thermal conductivity was compared.", "properties": {"Young's modulus": {"bar": "missed, with an error in a change of 31%, against a bar of 22% and 143% for predicting no change", "least_change_taken_as_resolved": "37%"}, "dielectric constant κ": {"bar": "missed, with an error in a change of 23%, against a bar of 15% and 40% for predicting no change", "least_change_taken_as_resolved": "27%"}, "mean bond length": {"bar": "missed, with an error in a change of 2.7% among films, against a bar of 2% and 22% for predicting no change", "least_change_taken_as_resolved": "4%"}, "mean coordination number": {"bar": "missed, with an error in a change of 13% (15% among films), against a bar of 10% and 69% for predicting no change", "least_change_taken_as_resolved": "17%"}}, "failed": {"refractive index": "an error in a change of 76%, against a bar of 3.5% and 18% for predicting no change"}}, "caution": "Some of these results are doubtful; see the notes after them.", "density_g_per_cm3": {"mean": 1.94, "standard_error": 0.0, "cells": 6}, "youngs_modulus_gpa": {"mean": 98.569, "standard_error": 4.459, "cells": 6}, "mean_coordination": {"mean": 3.274, "standard_error": 0.015, "cells": 6}, "mean_bond_length_angstrom": {"mean": 1.603, "standard_error": 0.005, "cells": 6}, "formation_energy_ev_per_atom": {"mean": -0.089, "standard_error": 0.015, "cells": 6}, "pressure_gpa": {"mean": 0.865, "standard_error": 0.359, "cells": 6}, "neighbours": {"C": {"C": {"number": 2.277, "median_distance_angstrom": 1.429}, "H": {"number": 0.563, "median_distance_angstrom": 1.092}, "N": {"number": 0.062, "median_distance_angstrom": 1.457}, "Si": {"number": 0.295, "median_distance_angstrom": 1.877}}, "H": {"C": {"number": 0.836, "median_distance_angstrom": 1.092}, "N": {"number": 0.137, "median_distance_angstrom": 1.018}, "Si": {"number": 0.027, "median_distance_angstrom": 1.481}}, "N": {"C": {"number": 0.177, "median_distance_angstrom": 1.457}, "H": {"number": 0.265, "median_distance_angstrom": 1.018}, "Si": {"number": 2.487, "median_distance_angstrom": 1.746}}, "Si": {"C": {"number": 0.98, "median_distance_angstrom": 1.877}, "H": {"number": 0.061, "median_distance_angstrom": 1.481}, "N": {"number": 2.867, "median_distance_angstrom": 1.746}, "Si": {"number": 0.02, "median_distance_angstrom": 2.46}}}, "notes_on_the_results": {"remarks": ["Cell 1 gave no response to a field. Its Born charges missed their sum rule by over 0.1 e an atom, as a stalled run's can, and it is left out.", "Cell 2 gave no response to a field. Its ε∞ was very uneven or far too large, as a level in the gap can make it, and is left out.", "Cell 3 gave no response to a field. Its Born charges missed their sum rule by over 0.1 e an atom, as a stalled run's can, and it is left out.", "Cell 4 gave no response to a field. Its gap in r²SCAN is under 0.25 eV, which is too narrow for a finite field.", "The cells together hold free molecules, which a real film might lose: 1 C2H6.", "HSE06's highest filled and lowest empty levels at Γ, which may be a defect's, lie 0.90, 0.83, 0.41, 0.39 eV apart in the cells. It puts the six levels on each side of the gap 0.64 eV further apart, on average, than r²SCAN does."]}, "run_times": ["melt and quenches on learned NEPs in LAMMPS, and an anneal on PET-MAD-S 1.6, 6 runs (123 to 128 atoms): 8,008 to 8,447 s each on 4 vCPUs (AMD EPYC).", "r²SCAN+rVV10 relaxation in VASP, 6 runs (123 to 128 atoms): 429 to 1,356 s each on 16 vCPUs (AMD EPYC).", "r²SCAN response to a field in VASP, 3 runs (126 to 128 atoms): 1,359 to 2,765 s each on 16 vCPUs (AMD EPYC).", "a step, with no result, 2 runs: 4,764 to 7,364 s each on 16 vCPUs (AMD EPYC, Intel Xeon).", "r²SCAN+rVV10 elastic constants in VASP, 6 runs (123 to 128 atoms): 654 to 1,359 s each on 16 vCPUs (AMD EPYC, Intel Xeon).", "HSE06 levels in VASP, 4 runs (126 to 128 atoms): 104 to 669 s each on 16 vCPUs (AMD EPYC).", "r²SCAN optical spectrum in VASP, 4 runs (126 to 128 atoms): 292 to 794 s each on 16 vCPUs (AMD EPYC, Intel Xeon).", "r²SCAN+rVV10 force constants in VASP (128 atoms): 816 s on 16 vCPUs (AMD EPYC).", "r²SCAN response to a field in VASP, with no result: 51 s on 16 vCPUs (AMD EPYC)."]}